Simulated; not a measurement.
{"formula": "MgTiO3", "space_group": "R-3", "property": "the gap, split-off energies, and Rashba and valley splittings of an insulator", "method": {"name": "a study of the band edges with spin–orbit coupling, starting from the crystal as relaxed in r²SCAN", "program": "dft", "settings": {"functional": "r2SCAN"}, "run_in": "r²SCAN with spin–orbit coupling", "as_run": ["The DFT code calculated the crystal again in r²SCAN with spin–orbit coupling, self-consistently and with no atom moved."], "in_general": "The DFT code finds the band edges self-consistently with spin–orbit coupling, on the ground state's structure. A Rashba or other linear coefficient is half the slope at which the spins' branches part, from where time reversal joins them. In r²SCAN, split-off energies lie typically 5% under the measurements in Carrier and Wei (arXiv:cond-mat/0403409). One giant Rashba splitting matches Sakano's photoemission (arXiv:1205.3005). The gaps are too narrow. The DFT code gives the levels and spins. Our own scripts take their differences and slopes, and take the crystal field out of a split-off energy by Hopfield's model."}, "notes": ["The DFT code calculated the crystal again in r²SCAN with spin–orbit coupling, self-consistently and with no atom moved.", "The crystal has an inversion, which with time reversal keeps every level twofold, so no band's spins are split."], "values": {"band_gap_with_spin–orbit_coupling_in_r²SCAN_in_eV": 4.06, "split-off_energy_of_the_valence_edge_in_r²SCAN_in_eV": null, "spin_splitting_at_the_valence_edge_in_r²SCAN_in_meV": 0, "linear_coefficient_of_the_valence_edge's_spin_splitting_in_r²SCAN_in_eV_Å": 0, "share_of_Rashba's_pattern_in_the_valence_edge's_spins_in_r²SCAN_in_%": 0, "share_of_the_valence_edge's_spins_on_one_axis_in_r²SCAN_in_%": null, "overall_share_of_the_valence_edge's_spins_on_one_axis_in_r²SCAN_in_%": null, "split-off_energy_of_the_conduction_edge_in_r²SCAN_in_eV": null, "spin_splitting_at_the_conduction_edge_in_r²SCAN_in_meV": 0, "linear_coefficient_of_the_conduction_edge's_spin_splitting_in_r²SCAN_in_eV_Å": 0, "share_of_Rashba's_pattern_in_the_conduction_edge's_spins_in_r²SCAN_in_%": 0, "share_of_the_conduction_edge's_spins_on_one_axis_in_r²SCAN_in_%": null, "overall_share_of_the_conduction_edge's_spins_on_one_axis_in_r²SCAN_in_%": null, "valley_splitting_of_the_valence_edge_in_r²SCAN_in_meV": 0}, "structure": {"cell": {"a": 5.054, "c": 13.879}, "sites": [["Mg", "6c", 0, 0, 0.1454], ["Ti", "6c", 0, 0, 0.356], ["O", "18f", 0.0177, 0.3717, 0.92]], "relaxed_in": "r²SCAN", "starting_structure": "a measured one from the Crystallography Open Database"}, "notes_on_the_results": {"notes": ["Band gap with the coupling: 4.06 eV, indirect, from a point near k = (0.43, −0.41, 0.33) to a point near k = (0.17, 0.34, 0.48), against 4.06 eV without it. At the valence edge's k-point the direct gap is only 23 meV wider. Here k is in the reciprocal axes of the conventional cell.", "Without the coupling, neither edge is a threefold level that lies clear of the other bands, so no split-off energy is given."]}, "run_times": {"this_calculation": ["r²SCAN+SOC single point with band energies (10 atoms, 98 k-points, with a search for the band edges over many further k-points): 1.8 min on 16 vCPUs (Intel Xeon)."]}}